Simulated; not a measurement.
{"formula": "BaAlV2O8", "space_group": "P-3m1", "property": "Bader charges", "method": {"name": "r²SCAN, with Bader's analysis of the density", "program": "our DFT code", "known_error": "In our tests on over 100 crystals, our DFT code's and VASP's mean charges of an element differed by 0.01 e in the median, and by about 0.3 e at most, in perchlorates, where our DFT code's match a calculation with all the electrons."}, "notes": ["Sites are numbered by element in the order of the structure's list, and are given only where an element's atoms differ by 0.05 e or more.", "A Bader charge is not an oxidation state: in a salt it's usually smaller, and in an alloy it also counts how the atoms share the space.", "Our own script averages the atoms' charges, and gives any maximum of the density on a bond between two like atoms of a non-metal or metalloid to those atoms.", "Electrons between the atoms, as in an electride, count as an atom's unless the density has a maximum there.", "The remaining notes are on the crystal's structure and ground state.", "r²SCAN can give a metal moments that are too large, or that the real one lacks, and can choose the wrong order."], "caution": "The crystal's structure or ground state is in some doubt; see the notes after the results.", "values": {"mean_charges_e": {"Ba": 1.68, "Al": 2.61, "V": 2.27, "O": -1.11}, "charges_of_unlike_sites_e": {"O1": -0.99, "O2": -1.15}, "mean_basin_volumes_Å3": {"Ba": 24.3, "Al": 3.1, "V": 7.7, "O": 16.6}}, "structure": {"cell": {"a": 5.41, "c": 7.103}, "sites": [["Ba", "1a", 0, 0, 0], ["Al", "1b", 0, 0, 0.5], ["V", "2d", "1/3", "2/3", 0.2674], ["O", "2d", "1/3", "2/3", 0.0333], ["O", "6i", 0.1588, 0.8412, 0.3407]], "relaxed_in": "r²SCAN", "starting_structure": "a calculated one from the Alexandria database"}, "ground_state": {"method": "r²SCAN", "program": "our DFT code", "energy_above_hull_meV_per_atom": 92, "magnetic_order": "ferromagnetic", "kind_of_order_is_decided_in_this_method": false}, "notes_on_the_results": {"notes": ["The basins leave out 2% of the cell, where the density is under 0.001 electrons per bohr³.", "The remaining notes are on the crystal's structure and ground state.", "The magnetic order is undecided, since a rougher run with opposed spins, which are slight within the atomic spheres, ended near or below parallel spins and wasn't followed up.", "The ground state's Fermi level lies about 0.5 eV below a gap of about 3.4 eV, with 1 hole between them for every 12 atoms. The crystal's carriers and moments are those of holes in its anions' p bands. A functional without exact exchange spreads such holes too far, and so can a hybrid on the same symmetric structure. A real crystal would probably trap them, on single anions or in bonds between two, and not be a magnetic metal."]}, "run_times": {"this_property": ["Our DFT code, r²SCAN single point with Bader charges (12 atoms, 486 k-points, spin-polarised): 21 s on 16 vCPUs (AMD EPYC)."]}}